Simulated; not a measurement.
{"formula": "GaV4Se8", "space_group": "F-43m", "property": "magnetocrystalline anisotropy and orbital moments", "method": {"name": "r²SCAN with spin–orbit coupling, by second variation with a local stand-in for r²SCAN's exchange–correlation kernel in the spins' response", "program": "dft", "known_error": "We haven't tested its orbital moments against measurements."}, "notes": ["The crystal and its order are cubic, so to second order in the coupling no direction is favoured. The fourth-order constant that is left isn't calculated.", "Orbital moments are means over a site's atoms, within atomic spheres, in second variation, and positive where parallel to the atom's spin.", "The finest k-mesh has 125 points, with 149 empty bands and a smearing of 0.1 eV.", "An element's sites are numbered as they come in the structure.", "The remaining notes are on the crystal's structure and ground state.", "r²SCAN can give a metal moments that are too large, or that the real one lacks, and can choose the wrong order."], "caution": "The crystal's structure or ground state is in some doubt; see the notes after the results.", "structure": {"cell": {"a": 10.202}, "sites": [["Ga", "4a", 0, 0, 0], ["V", "16e", 0.396, 0.396, 0.396], ["Se", "16e", 0.1365, 0.1365, 0.1365], ["Se", "16e", 0.6307, 0.6307, 0.6307]], "relaxed_in": "r²SCAN", "starting_structure": "a measured one from the Crystallography Open Database"}, "values": {"anisotropy_constant_MJ_per_m3": null, "spin_magnetisation_T": 0.22, "orbital_moments_μB": {"spins along a": {"V": -0.009, "Se2": 0.005}}}, "measured": ["Measured on GaV4Se8 (rhombohedral distorted lacunar spinel, R3m): saturation moment per atom 0.06538 μB (1.8 K, SQUID magnetometry).", "Measured on GaV4Se8 (rhombohedral lacunar spinel, R3m): saturation moment per atom 0.06462 μB (single crystal, in a saturating field, SQUID magnetometry)."], "ground_state": {"method": "r²SCAN", "program": "dft", "energy_above_hull_meV_per_atom": 1, "magnetic_order": "ferromagnetic"}, "notes_on_the_results": {"notes": ["Spin–orbit coupling is added to the collinear state by second variation. In r²SCAN the spin moments within atomic spheres are V 1.28, Se1 −0.07, Se2 −0.13 μB.", "The remaining notes are on the crystal's structure and ground state.", "The V ions lie on a symmetry axis and, by a rough count from the net moment, may have their d level partly filled, and no run started from a Jahn–Teller distortion that alternates from ion to ion. So r²SCAN could have missed a gap that needs such a distortion, or an order of the orbitals or charges.", "The ground state's bands, in r²SCAN, touch or overlap only slightly, and that functional can close a real gap."]}, "run_times": {"this_property": ["r²SCAN single point with force-theorem magnetic anisotropy (13 atoms, 5×5×5 k-mesh, spin-polarised): 1.7 min on 4 vCPUs (AMD EPYC)."]}}